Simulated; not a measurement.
{"formula": "CuRuO3F", "space_group": "P-1", "property": "orbital make-up of the electronic states", "method": {"name": "r²SCAN+U (U = 3 eV on Cu), with Löwdin's projections of the states", "program": "our DFT code", "known_error": "In our tests on eleven compounds of Cr to Ni, VASP's U, which acts on other orbitals than our DFT code's, gave the d states 1 to 9 points more of the valence edge, in one made the lowest empty state another band's, and moved the d states' centre up by up to 0.4 eV and the anion's p down by up to 0.6 in the five where those were compared, while another choice of orbitals often changes a share by 10 to 60% of itself."}, "notes": ["Our DFT code projects the states on free atoms' orbitals, made orthogonal by Löwdin's method, and our own script averages over energy, so counts and shares are approximate.", "A shell's centre is the mean energy of the middle 80% of its filled states, over all its element's atoms, and its marks are the means around their 10% and 90% points. Its count includes its share of the bonds, so a formally empty shell has one too.", "What a shell has below the lowest energy that is counted, as in the 2s bands of N, O and F, is left out, so its count can be short.", "Energies are from the valence-band top, and states are counted down to −12 eV. A shell may have gaps between its marks, so its centre is a mean and needn't be a level. Weight in a distant band can pull a mark far out, and the centre too.", "The U lowers the filled states of the shell that it acts on and raises the empty ones, so these figures depend on its size.", "The shares of the highest filled and the lowest empty state are means over any states that are degenerate with them. Those within 0.3 eV can differ, since a flatter band nearby can outweigh that state.", "The rest of the states lies in shells that aren't named, such as most elements' outer s, or in no orbital, as between the atoms. Most metals' empty p shells aren't projected on, so their neighbours' counts and shares take in part of that weight.", "The remaining notes are on the crystal's structure and ground state.", "r²SCAN+U can choose the wrong magnetic order, or give one to a crystal that really has none.", "Where Cu is beyond divalent, the gap and the moments can be false: r²SCAN with a U gave both to LaCuO₃, whose films are paramagnetic metals (Wang et al., arXiv:2504.07369, 2025)."], "caution": "The crystal's structure or ground state is in some doubt; see the notes after the results.", "structure": {"cell": {"a": 3.778, "b": 6.376, "c": 6.448, "alpha": 65.89, "beta": 86.76, "gamma": 82.18}, "sites": [["Cu", "2i", 0.2142, 0.3521, 0.2022], ["Ru", "2i", 0.2419, 0.1544, 0.7992], ["O", "2i", 0.1933, 0.4026, 0.8878], ["O", "2i", 0.2476, 0.9151, 0.141], ["O", "2i", 0.2312, 0.3258, 0.5021], ["F", "2i", 0.3297, 0.86, 0.7372]], "relaxed_in": "r²SCAN+U (U = 3 eV on Cu)", "starting_structure": "a calculated one from the Open Quantum Materials Database"}, "values": {"filled_shells": {"Cu 3d": {"electrons_per_atom": 9.2, "centre_eV": -3.9, "lower_mark_eV": -6.2, "upper_mark_eV": -2.2}, "Ru 4d": {"electrons_per_atom": 5.6, "centre_eV": -4.18, "lower_mark_eV": -7.3, "upper_mark_eV": -0.3}, "O 2p": {"electrons_per_atom": 4.8, "centre_eV": -3.86, "lower_mark_eV": -7.0, "upper_mark_eV": -1.0}, "F 2p": {"electrons_per_atom": 5.6, "centre_eV": -4.49, "lower_mark_eV": -6.6, "upper_mark_eV": -2.5}}, "shares_within_0.3_eV_of_the_valence_band_top_percent": {"O 2p": 49, "Ru 4d": 42, "Cu 3d": 4, "F 2p": 3, "the rest": 3}, "shares_within_0.3_eV_of_the_conduction_band_bottom_percent": {"Ru 4d": 55, "O 2p": 27, "Cu 3d": 10, "F 2p": 2, "the rest": 6}, "shares_of_the_highest_filled_state_percent": {"O 2p": 53, "Ru 4d": 35, "Cu 3d": 5, "F 2p": 5, "the rest": 3}, "shares_of_the_lowest_empty_state_percent": {"Ru 4d": 57, "O 2p": 25, "Cu 3d": 9, "F 2p": 2, "the rest": 8}}, "ground_state": {"method": "r²SCAN+U", "program": "our DFT code", "energy_above_hull_meV_per_atom": 81, "magnetic_order": "antiferromagnetic"}, "notes_on_the_results": {"notes": ["The remaining notes are on the crystal's structure and ground state.", "The electrons with a U may settle in several states, and this is the lowest that a search found in this cell.", "The crystal has moments on Ru, which has no U, and in our tests on such compounds the gap in r²SCAN+U was typically a third of HSE06's.", "The ground state leaves out spin–orbit coupling, which is strong on Ru, and can change or remove the moments, and with them the order and any gap."]}, "run_times": {"this_property": ["Our DFT code, r²SCAN+U single point with density of states (24 atoms, 150 k-points, 990-point k-mesh for the density of states, spin-polarised): 3.0 min on 16 vCPUs (AMD EPYC)."]}}